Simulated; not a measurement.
{"formula": "Hg3GaBr", "space_group": "C2", "property": "Bader charges", "method": {"name": "r²SCAN+rVV10, with Bader's analysis of the density", "program": "our DFT code", "known_error": "In our tests on over 100 crystals, our DFT code's and VASP's mean charges of an element differed by 0.01 e in the median, and by about 0.3 e at most, in perchlorates, where our DFT code's match a calculation with all the electrons."}, "notes": ["Sites are numbered by element in the order of the structure's list, and are given only where an element's atoms differ by 0.05 e or more.", "A Bader charge is not an oxidation state: in a salt it's usually smaller, and in an alloy it also counts how the atoms share the space.", "Our own script averages the atoms' charges, and gives any maximum of the density on a bond between two like atoms of a non-metal or metalloid to those atoms.", "Electrons between the atoms, as in an electride, count as an atom's unless the density has a maximum there.", "The values leave out spin–orbit coupling."], "caution": "The crystal's structure or ground state is in some doubt; see the notes after the results.", "values": {"mean_charges_e": {"Hg": -0.02, "Ga": 0.63, "Br": -0.58}, "charges_of_unlike_sites_e": {"Hg1": 0.01, "Hg2": 0.01, "Hg3": -0.07}, "mean_basin_volumes_Å3": {"Hg": 28.2, "Ga": 16.7, "Br": 31.9}}, "structure": {"cell": {"a": 11.239, "b": 8.429, "c": 5.618, "beta": 89.27}, "sites": [["Hg", "4c", -0.0884, 0, 0.3144], ["Hg", "4c", -0.0855, 0.5834, 0.3175], ["Hg", "4c", 0.1574, 0.8035, 0.2585], ["Ga", "4c", 0.2654, 0.5821, 0.9739], ["Br", "4c", 0.1174, 0.2937, 0.2558]], "relaxed_in": "r²SCAN+rVV10", "starting_structure": "a calculated one from the Alexandria database"}, "ground_state": {"method": "r²SCAN+rVV10", "program": "our DFT code", "energy_above_hull_meV_per_atom": 69, "magnetic_order": "none"}, "notes_on_the_results": {"notes": ["The remaining notes are on the crystal's structure and ground state.", "The crystal's relaxation moved far from the starting structure."]}, "run_times": {"this_property": ["Our DFT code, r²SCAN+rVV10 single point with Bader charges (10 atoms, 360 k-points): 28 s on 16 vCPUs (Intel Xeon)."]}}